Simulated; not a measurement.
{"material": "amorphous SiO₂/largely crystalline HfO₂ with an oxide layer of 75% Ba and 25% Mg", "family": "dipole layers between amorphous silica and largely crystalline hafnia", "design": {"dopant": "Ba", "codopant": "Mg", "share": 25}, "added_cations_1e14_per_cm2": {"Ba": 5.44, "Mg": 1.81}, "method": "Learned potentials made this structure. NEP89 quenched the two films, and PET-MAD relaxed them, and then, with every mass set to 25 u, melted the middle of the stack at 5000 K, held it at 3200 K for 4.5 ps, cooled it to 1400 K in 9 ps and then to 100 K, and relaxed it. r²SCAN at 500 eV (PAW, Γ point, dipole correction) then relaxed it for up to 12 steps, towards 0.12 eV/Å. Atoms tagged 0 stayed where the potentials put them, and those tagged 2 moved as one body. The undoped stacks' and crystalline oxides' values were calculated beforehand in the DFT code, with the same PAW files. A threshold shift is the vacuum step of a blank, which is the same stack with a layer of HfO₂, less this stack's.", "check_against_measurements": "This method missed its check: for six elements, differences between mean shifts were 0.32 V off, where 0.25 was allowed and predicting no change gives 0.44. That supports a large change's direction, and not its size. The other quantities are unchecked. No measured shift was compared for Ba.", "limits": "There is no silicon channel, gate metal or fixed charge, and the layer was put at the interface by hand. The potentials have no explicit long-range electrostatics. PET-MAD's energies favour large dipoles more than r²SCAN's do, so it probably exaggerates differences between layers. The slab's free faces can set its gap. The melt's height is fixed by an assumed volume for each oxide, which the added thickness mostly repeats.", "note": "This is one small glass. Its step scatters from glass to glass by 0.6 to 1.2 V, depending on the layer, so only the mean of many is a prediction. A state's shares are as the DFT code divides it among the atoms, and another division would give other shares.", "zero_of_the_shifts": "The blank only adds HfO₂ to HfO₂, which should shift nothing, yet its vacuum step lies 0.26 ± 0.05 V from that of the stack with no layer, for an unknown cause. So the zero of these shifts is unsure by about that much, and those from the blank were mostly more negative than the measured ones.", "threshold_shift_of_all_cells_V": {"mean": -1.314, "standard_error": 0.082, "cells": 126, "mean_from_the_stack_with_no_layer": -1.048}, "r2SCAN": {"vacuum_step_hafnia_less_silica_eV": 1.138, "slab_gap_eV": 2.916, "highest_filled_state_shares": {"Si": 0.0, "O": 0.94, "Hf": 0.04, "Ba": 0.02, "Mg": 0.0}, "lowest_empty_state_shares": {"Si": 0.28, "O": 0.66, "Hf": 0.0, "Ba": 0.05, "Mg": 0.01}, "threshold_shift_V": -3.004, "largest_force_left_eV_per_angstrom": 0.355, "dopants": {"Ba": {"effective_coordination_number": 5.55, "oxygen_bond_angstrom": 2.702, "share_of_its_oxygens_on_Si": 0.79, "share_of_its_oxygens_on_Hf": 0.29}, "Mg": {"effective_coordination_number": 3.65, "oxygen_bond_angstrom": 1.999, "share_of_its_oxygens_on_Si": 0.38, "share_of_its_oxygens_on_Hf": 0.62}}, "Si_O_Si_bridges": 42, "oxygens_on_one_Si": 12, "O_O_bonds": 0}, "structure_from_the_learned_potentials": {"cell_angstrom": [10.5, 10.5, 29.0], "elements": "Si O O O O Si O Si O O O O O O O O Si O O O O Si Si O Si Si Si Si O O O O O O O O O Si O O O Si Si O O O Si O Si Si Si Si O O Si O O O O O O O Si Si O O Si Si O Si O O O O O O O Hf O O O O O O Hf Hf Hf Hf Hf Hf Hf O O Hf Hf Hf Hf Hf Hf Hf Hf Hf Hf O O O O O Hf O O O Hf O O Hf O O O O O O O O O O O O O Hf O O Hf O O O O O Hf O O O O O O Ba Ba O O Ba Mg Ba O Mg O O Ba O Ba O", "tags": "0000011001100101111111111000100010000001101111100111010010010100111111102211121211121211122221211111122122122111212211122212221222112222111221121111111111111111", "positions_angstrom": [[9.438, 1.567, 7.201], [3.667, 6.087, 7.361], [10.252, 8.343, 5.581], [7.912, 2.169, 7.354], [0.241, 3.894, 8.483], [0.819, 9.355, 10.732], [5.24, 4.802, 15.079], [0.986, 3.529, 7.109], [6.335, 0.138, 7.116], [7.12, 5.572, 11.046], [4.198, 1.347, 11.299], [3.45, 8.221, 8.884], [4.907, 9.695, 5.224], [0.712, 2.214, 11.205], [9.073, 8.654, 8.08], [2.794, 4.533, 15.016], [0.257, 6.892, 15.751], [6.869, 1.027, 11.599], [1.477, 5.614, 9.985], [4.61, 0.16, 13.759], [1.521, 8.877, 12.041], [6.439, 7.018, 10.701], [7.569, 2.548, 11.491], [2.266, 1.22, 13.113], [0.02, 5.168, 9.516], [6.342, 1.71, 7.471], [2.511, 9.424, 8.294], [1.383, 8.343, 5.784], [8.721, 2.275, 10.408], [2.467, 2.821, 7.232], [5.47, 8.047, 7.164], [5.261, 2.635, 6.655], [8.057, 3.632, 12.582], [9.355, 0.16, 6.421], [1.267, 4.969, 6.435], [10.402, 2.577, 6.345], [9.43, 6.233, 8.821], [3.481, 10.419, 5.636], [10.253, 1.352, 8.595], [1.751, 10.037, 9.558], [5.381, 6.584, 9.422], [2.72, 5.62, 6.114], [4.126, 4.39, 13.978], [9.698, 4.815, 10.911], [5.702, 1.541, 9.003], [5.839, 7.784, 11.93], [1.294, 3.841, 15.203], [7.583, 8.795, 5.836], [6.082, 9.27, 6.3], [5.63, 1.59, 10.619], [3.886, 1.321, 12.994], [9.118, 7.705, 9.335], [2.229, 6.995, 5.35], [10.07, 10.456, 10.796], [9.071, 9.065, 6.492], [2.196, 9.582, 5.066], [0.845, 3.317, 13.694], [1.453, 8.596, 7.39], [3.56, 4.339, 5.448], [7.712, 7.901, 10.114], [3.37, 10.364, 7.276], [10.34, 8.062, 10.343], [4.518, 7.212, 8.173], [3.714, 2.834, 6.135], [10.16, 0.91, 13.404], [8.848, 6.185, 13.009], [0.794, 1.876, 12.855], [8.427, 5.136, 11.913], [4.292, 2.859, 13.432], [10.113, 1.482, 10.221], [6.155, 3.148, 10.853], [3.457, 1.497, 5.205], [0.24, 9.844, 21.908], [3.744, 2.07, 22.116], [0.18, 7.84, 14.435], [1.562, 2.678, 16.272], [8.883, 0.728, 19.721], [7.243, 0.598, 23.497], [3.852, 3.597, 18.14], [7.239, 9.843, 21.91], [8.972, 2.251, 16.422], [5.482, 5.984, 19.962], [2.076, 3.448, 20.207], [5.491, 7.004, 23.928], [7.231, 4.845, 19.78], [3.742, 0.596, 23.495], [9.073, 2.293, 18.34], [7.208, 10.082, 19.792], [1.983, 7.465, 18.497], [1.991, 8.435, 22.392], [8.992, 3.188, 22.412], [8.99, 4.562, 23.881], [1.993, 1.748, 23.932], [9.001, 7.392, 18.52], [5.492, 8.434, 22.392], [0.21, 10.114, 19.759], [1.965, 2.266, 18.518], [5.435, 2.148, 18.693], [5.481, 7.488, 18.373], [3.785, 4.896, 19.804], [3.67, 10.121, 19.793], [7.241, 5.854, 23.507], [3.741, 5.855, 23.506], [5.538, 8.687, 20.148], [8.991, 7.003, 23.927], [5.49, 9.809, 23.859], [7.368, 8.779, 18.229], [1.989, 4.562, 23.881], [5.492, 3.186, 22.413], [3.67, 8.744, 18.35], [7.218, 6.201, 18.132], [6.753, 0.784, 17.942], [0.241, 5.854, 23.505], [3.816, 6.214, 18.022], [3.739, 4.594, 21.927], [0.242, 0.598, 23.495], [0.222, 8.824, 18.23], [0.342, 1.023, 18.178], [0.252, 6.295, 18.434], [0.24, 4.596, 21.926], [5.491, 4.562, 23.881], [7.242, 4.596, 21.926], [1.928, 8.731, 20.244], [0.242, 2.072, 22.117], [8.994, 9.807, 23.86], [1.99, 7.004, 23.926], [3.716, 1.079, 18.224], [3.742, 7.318, 22.11], [0.24, 7.317, 22.109], [8.992, 8.433, 22.392], [8.919, 5.994, 20.038], [8.957, 3.49, 20.256], [1.993, 3.186, 22.412], [8.992, 1.746, 23.934], [7.241, 7.317, 22.109], [7.243, 2.072, 22.118], [7.157, 3.418, 18.284], [1.963, 0.768, 20.003], [0.219, 4.89, 19.857], [5.494, 1.747, 23.934], [1.992, 9.809, 23.86], [2.107, 5.999, 19.99], [8.985, 8.719, 20.249], [3.737, 9.843, 21.907], [1.684, 7.26, 16.449], [0.441, 0.204, 15.801], [8.859, 8.91, 12.836], [3.768, 5.373, 12.756], [5.533, 8.188, 16.404], [4.349, 8.168, 14.041], [6.495, 9.771, 16.801], [7.969, 4.632, 15.762], [9.293, 7.038, 16.462], [3.961, 4.879, 16.636], [5.462, 0.748, 20.143], [0.339, 5.182, 15.405], [1.078, 6.281, 12.567], [0.222, 3.546, 18.389], [3.723, 4.458, 10.382], [5.454, 3.445, 20.284]]}, "structure_after_r2SCAN": {"cell_angstrom": [10.5, 10.5, 29.0], "elements": "Si O O O O Si O Si O O O O O O O O Si O O O O Si Si O Si Si Si Si O O O O O O O O O Si O O O Si Si O O O Si O Si Si Si Si O O Si O O O O O O O Si Si O O Si Si O Si O O O O O O O Hf O O O O O O Hf Hf Hf Hf Hf Hf Hf O O Hf Hf Hf Hf Hf Hf Hf Hf Hf Hf O O O O O Hf O O O Hf O O Hf O O O O O O O O O O O O O Hf O O Hf O O O O O Hf O O O O O O Ba Ba O O Ba Mg Ba O Mg O O Ba O Ba O", "tags": "0000011001100101111111111000100010000001101111100111010010010100111111102211121211121211122221211111122122122111212211122212221222112222111221121111111111111111", "positions_angstrom": [[9.438, 1.567, 7.201], [3.667, 6.087, 7.361], [10.252, 8.343, 5.581], [7.912, 2.169, 7.354], [0.241, 3.894, 8.483], [0.875, 9.486, 10.707], [5.042, 5.445, 14.702], [0.986, 3.529, 7.109], [6.335, 0.138, 7.116], [7.061, 5.581, 10.961], [4.28, 1.432, 11.428], [3.45, 8.221, 8.884], [4.907, 9.695, 5.224], [0.881, 2.429, 10.943], [9.073, 8.654, 8.08], [2.601, 5.159, 14.634], [-0.067, 7.548, 15.202], [6.938, 1.054, 11.624], [1.475, 5.65, 9.865], [4.594, 0.754, 14.092], [1.841, 9.031, 11.836], [6.428, 7.038, 10.633], [7.65, 2.582, 11.505], [2.226, 1.608, 13.073], [0.011, 5.171, 9.493], [6.342, 1.71, 7.471], [2.511, 9.424, 8.294], [1.383, 8.343, 5.784], [8.773, 2.347, 10.387], [2.467, 2.821, 7.232], [5.47, 8.047, 7.164], [5.261, 2.635, 6.655], [8.036, 3.736, 12.559], [9.355, 0.16, 6.421], [1.267, 4.969, 6.435], [10.402, 2.577, 6.345], [9.43, 6.233, 8.821], [3.481, 10.419, 5.636], [10.253, 1.352, 8.595], [1.743, 10.156, 9.467], [5.39, 6.576, 9.378], [2.72, 5.62, 6.114], [3.961, 4.9, 13.653], [9.684, 4.884, 10.892], [5.71, 1.532, 9.026], [5.831, 7.918, 11.795], [1.084, 4.474, 14.802], [7.583, 8.795, 5.836], [6.082, 9.27, 6.3], [5.684, 1.634, 10.657], [3.851, 1.73, 13.077], [9.171, 7.723, 9.347], [2.229, 6.995, 5.35], [10.171, 10.587, 10.865], [9.071, 9.065, 6.492], [2.196, 9.582, 5.066], [0.877, 3.89, 13.249], [1.453, 8.596, 7.39], [3.56, 4.339, 5.448], [7.748, 7.898, 10.098], [3.37, 10.364, 7.276], [10.399, 8.179, 10.309], [4.518, 7.212, 8.173], [3.714, 2.834, 6.135], [10.01, 1.598, 13.061], [8.665, 6.336, 12.887], [0.818, 2.35, 12.631], [8.376, 5.203, 11.846], [4.171, 3.325, 13.234], [10.179, 1.576, 10.209], [6.23, 3.166, 10.833], [3.457, 1.497, 5.205], [-0.254, 10.696, 21.332], [3.251, 2.922, 21.54], [-0.086, 8.288, 13.764], [1.201, 3.29, 15.838], [8.338, 1.55, 19.15], [6.749, 1.45, 22.92], [3.4, 4.428, 17.606], [6.745, 10.696, 21.333], [8.496, 2.919, 15.953], [5.026, 6.832, 19.381], [1.588, 4.312, 19.642], [4.997, 7.857, 23.351], [6.755, 5.676, 19.221], [3.249, 1.448, 22.919], [8.623, 3.129, 17.88], [6.674, 10.888, 19.143], [1.539, 8.295, 17.943], [1.497, 9.287, 21.816], [8.498, 4.04, 21.836], [8.496, 5.414, 23.305], [1.499, 2.6, 23.356], [8.51, 8.236, 17.918], [4.998, 9.287, 21.816], [-0.283, 10.927, 19.217], [1.505, 3.072, 18.012], [4.944, 2.969, 18.144], [5.043, 8.31, 17.818], [3.308, 5.736, 19.265], [3.197, 10.96, 19.232], [6.747, 6.706, 22.93], [3.247, 6.707, 22.93], [5.059, 9.527, 19.569], [8.497, 7.856, 23.351], [4.996, 10.661, 23.283], [6.819, 9.612, 17.531], [1.495, 5.414, 23.305], [4.999, 4.039, 21.837], [3.227, 9.605, 17.752], [6.767, 7.0, 17.536], [6.088, 1.535, 17.306], [-0.253, 6.706, 22.929], [3.333, 7.054, 17.51], [3.246, 5.447, 21.351], [-0.252, 1.45, 22.919], [-0.277, 9.68, 17.636], [-0.152, 1.881, 17.74], [-0.219, 7.158, 17.839], [-0.254, 5.448, 21.349], [4.997, 5.415, 23.304], [6.748, 5.448, 21.35], [1.439, 9.569, 19.647], [-0.252, 2.925, 21.54], [8.5, 10.659, 23.284], [1.496, 7.856, 23.349], [3.223, 1.906, 17.683], [3.248, 8.17, 21.534], [-0.253, 8.17, 21.532], [8.498, 9.286, 21.816], [8.444, 6.846, 19.435], [8.489, 4.345, 19.689], [1.5, 4.039, 21.836], [8.499, 2.599, 23.358], [6.747, 8.169, 21.533], [6.75, 2.924, 21.541], [6.697, 4.207, 17.747], [1.495, 1.592, 19.486], [-0.248, 5.754, 19.279], [5.0, 2.599, 23.358], [1.499, 10.661, 23.284], [1.619, 6.851, 19.431], [8.471, 9.545, 19.622], [3.243, 10.695, 21.331], [1.305, 8.056, 15.887], [-0.403, 0.895, 15.491], [8.263, 8.96, 12.831], [3.661, 5.722, 12.313], [5.003, 8.794, 15.796], [3.91, 8.589, 13.576], [5.499, 10.678, 16.02], [7.652, 5.318, 15.357], [8.924, 7.823, 15.789], [3.731, 5.73, 16.2], [4.983, 1.598, 19.601], [0.134, 5.808, 14.972], [1.024, 6.561, 12.303], [-0.254, 4.416, 17.794], [3.626, 4.372, 10.244], [4.976, 4.306, 19.722]]}, "run_times": ["melt and quench of 2 cells with the learned potential PET-MAD, 64 runs (160 atoms): 1,938 to 5,224 s each on 4 vCPUs (AMD EPYC, Intel Xeon).", "r²SCAN relaxation, 127 runs (160 atoms): 118 to 1,087 s each on 16 vCPUs (AMD EPYC, Intel Xeon).", "HSE06 single point, 4 runs (160 atoms): 480 to 941 s each on 16 vCPUs (AMD EPYC, Intel Xeon)."]}